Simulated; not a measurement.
{"formula": "In2(C2O4)3·6H2O", "space_group": "P2_1/c", "property": "Bader charges", "method": {"name": "r²SCAN+rVV10, with Bader's analysis of the density", "program": "our DFT code", "known_error": "In our tests on over 100 crystals, our DFT code's and VASP's mean charges of an element differed by 0.01 e in the median, and by about 0.3 e at most, in perchlorates, where our DFT code's match a calculation with all the electrons."}, "notes": ["A Bader charge is not an oxidation state: in a salt it's usually smaller, and in an alloy it also counts how the atoms share the space.", "Our own script averages the atoms' charges, and gives any maximum of the density on a bond between two like atoms of a non-metal or metalloid to those atoms.", "The remaining notes are on the crystal's structure and ground state.", "The gap in r²SCAN+rVV10 is typically 20 to 30% too narrow, by our tests."], "structure": {"cell": {"a": 10.247, "b": 6.369, "c": 11.061, "beta": 96.48}, "sites": [["In", "4e", 0.2379, 0.1447, 0.0283], ["H", "4e", 0.0936, 0.7055, 0.547], ["H", "4e", 0.1376, 0.6271, 0.6807], ["H", "4e", 0.2298, 0.5284, 0.919], ["H", "4e", 0.3763, 0.0698, 0.4211], ["H", "4e", 0.4137, 0.5839, 0.1102], ["H", "4e", 0.5094, 0.6593, 0.2238], ["C", "4e", 0.0126, 0.16, 0.6508], ["C", "4e", 0.1309, 0.1682, 0.7507], ["C", "4e", 0.4723, 0.5593, 0.4425], ["O", "4e", 0.0372, 0.2159, 0.546], ["O", "4e", 0.0965, 0.6035, 0.8222], ["O", "4e", 0.1094, 0.1064, 0.854], ["O", "4e", 0.1698, 0.6478, 0.6002], ["O", "4e", 0.2363, 0.2392, 0.72], ["O", "4e", 0.2998, 0.048, 0.4701], ["O", "4e", 0.351, 0.5604, 0.4149], ["O", "4e", 0.4454, 0.1495, 0.1163], ["O", "4e", 0.497, 0.652, 0.1349]], "relaxed_in": "r²SCAN+rVV10", "starting_structure": "a calculated one from the Materials Project"}, "values": {"mean_charges_e": {"In": 2.08, "H": 0.65, "C": 1.76, "O": -1.25}, "mean_basin_volumes_Å3": {"In": 11.4, "H": 1.7, "C": 4.7, "O": 15.7}}, "ground_state": {"method": "r²SCAN+rVV10", "program": "our DFT code", "energy_above_hull_meV_per_atom": 24, "magnetic_order": "none"}, "run_times": {"this_property": ["Our DFT code, r²SCAN+rVV10 single point with Bader charges (76 atoms, 54 k-points): 62 s on 16 vCPUs (AMD EPYC)."]}}